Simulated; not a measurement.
{"formula": "PdPtCu4", "space_group": "F-43m", "property": "electric field gradients and quadrupole couplings", "method": {"name": "r²SCAN", "program": "dft", "known_error": "In our tests on 74 crystals, 83 quadrupole couplings of various elements lay typically 10% from the measured ones, and within 25% four times in five, though small ones can be far off."}, "notes": ["The gradients are for atoms at rest. Vzz is the tensor's principal value of largest size. A coupling is the size of eQVzz/h, for the isotope's tabulated quadrupole moment Q (Stone, IAEA, INDC(NDS)-0833, 2021).", "Spin–orbit coupling is left out, which can move the gradients at and beside Pt. In our tests it moved some heavy elements' by next to nothing, and Bi's in Bi₂Se₃ by over half."], "structure": {"cell": {"a": 6.714}, "sites": [["Pd", "4a", 0, 0, 0], ["Pt", "4c", 0.25, 0.25, 0.25], ["Cu", "16e", 0.6249, 0.6249, 0.6249]], "relaxed_in": "r²SCAN", "starting_structure": "a calculated one from the Alexandria database"}, "values": {"sites": {"Pd": {"Vzz_1e21_V_per_m2": 0.0}, "Pt": {"Vzz_1e21_V_per_m2": 0.0}, "Cu": {"Vzz_1e21_V_per_m2": 1.45, "asymmetry": 0.0, "Vzz_axis": "along ⟨111⟩", "isotope": "63Cu", "quadrupole_coupling_size_MHz": 7.71, "highest_NQR_line_MHz": 3.85}}}, "ground_state": {"method": "r²SCAN", "program": "dft", "energy_above_hull_meV_per_atom": 74, "magnetic_order": "none"}, "notes_on_the_results": {"notes": ["Among the atoms of Cu, Vzz lies along 4 different directions.", "By Löwdin's projections, Cu's d orbitals hold 9.79 electrons, and dxy + dx²−y² − (dxz + dyz)/2 − dz² is +0.03, with z along the axis of Vzz. These counts move charge from anions to cations, so they compare only between sites with like neighbours, and to about 0.03 electron. A positive imbalance makes Vzz more positive, but uneven p orbitals, which aren't counted, often outweigh it.", "The remaining notes are on the crystal's structure and ground state.", "Another structure of this formula, one from Alexandria in space group Cmcm, lies 61 meV per atom below the crystal."]}, "run_times": {"this_property": ["r²SCAN single point with electric field gradients, 2 runs (6 atoms): 28 s (14×14×14 k-mesh) and 42 s (17×17×17 k-mesh) on 4 vCPUs (Intel Xeon).", "r²SCAN single point (6 atoms, 11×11×11 k-mesh): 15 s on 4 vCPUs (Intel Xeon).", "Together these used 5.7 vCPU-minutes."]}}